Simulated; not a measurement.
{"formula": "Zr5TaSb2", "space_group": "I4/mcm", "property": "electric field gradients and quadrupole couplings", "method": {"name": "r²SCAN", "program": "dft", "known_error": "In our tests on 74 crystals, 83 quadrupole couplings of various elements lay typically 10% from the measured ones, and within 25% four times in five, though small ones can be far off."}, "notes": ["The gradients are for atoms at rest. Vzz is the tensor's principal value of largest size. A coupling is the size of eQVzz/h, for the isotope's tabulated quadrupole moment Q (Stone, IAEA, INDC(NDS)-0833, 2021). A site's number counts its element's sites in the structure's order.", "Spin–orbit coupling is left out, which can move the gradients at and beside Ta and Sb. In our tests it moved some heavy elements' by next to nothing, and Bi's in Bi₂Se₃ by over half."], "caution": "Some of these results are doubtful; see the notes after them.", "values": {"sites": {"Zr1": {"Vzz_1e21_V_per_m2": 2.3, "asymmetry": 0.0, "isotope": "91Zr", "quadrupole_coupling_size_MHz": 9.77, "highest_NQR_line_MHz": 2.93}, "Zr2": {"Vzz_1e21_V_per_m2": 3.71, "asymmetry": 0.88, "isotope": "91Zr", "quadrupole_coupling_size_MHz": 15.8, "highest_NQR_line_MHz": 4.25}, "Ta": {"Vzz_1e21_V_per_m2": 9.08, "asymmetry": 0.0, "isotope": "181Ta", "quadrupole_coupling_size_MHz": 696, "highest_NQR_line_MHz": 149}, "Sb": {"Vzz_1e21_V_per_m2": 13.0, "asymmetry": 0.97, "Vzz_axis": "along c", "isotope": "121Sb", "quadrupole_coupling_size_MHz": 171, "highest_NQR_line_MHz": 45.5}}}, "structure": {"cell": {"a": 11.246, "c": 5.653}, "sites": [["Zr", "4b", 0, 0.5, 0.25], ["Zr", "16k", 0.0775, 0.214, 0], ["Ta", "4a", 0, 0, 0.25], ["Sb", "8h", 0.1613, 0.6613, 0]], "relaxed_in": "r²SCAN", "starting_structure": "a calculated one, made by putting other elements into a structure from the Materials Project or the Crystallography Open Database and relaxing it with the learned potential PET-OMat"}, "ground_state": {"method": "r²SCAN", "program": "dft", "energy_above_hull_meV_per_atom": 34, "magnetic_order": "none"}, "notes_on_the_results": {"notes": ["By Löwdin's projections, Sb's p orbital along the axis of Vzz holds 1.23 electrons, and the two across it 1.28 each on average. These counts move charge from anions to cations, so they compare only between sites with like neighbours, and to about 0.03 electron. In our tests an imbalance of under 0.2 electron followed the gradient poorly.", "At Zr1, Zr2 and Ta, a coarser mesh of k-points may change the gradient by up to a quarter, or by 0.04 × 10²¹ V/m² where it is small.", "Where the asymmetry is near 1, Vzz's sign and axis say little."]}, "run_times": {"this_property": ["r²SCAN single point with electric field gradients, 2 runs (16 atoms): 12 s (320 k-points) and 16 s (648 k-points) on 16 vCPUs (AMD EPYC).", "r²SCAN single point (16 atoms, 320 k-points): 15 s on 16 vCPUs (AMD EPYC).", "Together these used 11 vCPU-minutes."]}}